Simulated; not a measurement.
{"formula": "C6H5NS4", "space_group": "P2_1/c", "property": "effective masses", "method": {"name": "r²SCAN+rVV10 without spin–orbit coupling or phonons, as the bare bands' conductivity masses, averaged over each edge's carriers at 300 K", "program": "The DFT code and BoltzTraP2 26.3.1"}, "notes": ["A carrier's mass is the harmonic mean over directions.", "The distance to the next band is the least at one k-point, among the states within 0.1 eV of the edge.", "Values are capped at 50 mₑ. A heavier mass is only rough, and the interpolation's noise can make it far too light.", "Coordinates of k are in the reciprocal axes of the conventional cell.", "The remaining notes are on the crystal's structure and ground state.", "In a crystal of molecules, the gap in r²SCAN+rVV10 was typically 35 to 45% narrower than by G₀W₀ in our tests."], "structure": {"cell": {"a": 5.269, "b": 10.381, "c": 15.547, "beta": 94.53}, "sites": [["C", "4e", 0.0194, 0.0901, 0.2371], ["C", "4e", 0.054, 0.5804, 0.3481], ["C", "4e", 0.158, 0.6989, 0.5062], ["C", "4e", 0.2825, 0.6758, 0.9795], ["C", "4e", 0.3517, 0.0758, 0.7694], ["C", "4e", 0.4866, 0.1472, 0.4671], ["H", "4e", 0.0748, 0.7104, 0.5678], ["H", "4e", 0.1735, 0.1502, 0.2643], ["H", "4e", 0.1502, 0.5954, 0.9835], ["H", "4e", 0.2936, 0.6196, 0.513], ["H", "4e", 0.3339, 0.6806, 0.9125], ["N", "4e", 0.2983, 0.1266, 0.4261], ["S", "4e", 0.1048, 0.1526, 0.07], ["S", "4e", 0.1395, 0.4958, 0.1935], ["S", "4e", 0.3034, 0.027, 0.8732], ["S", "4e", 0.4253, 0.6813, 0.7509]], "relaxed_in": "r²SCAN+rVV10", "starting_structure": "a measured one from the Crystallography Open Database"}, "values": {"electron_mass_mₑ": 7.0, "electron_masses_by_direction_mₑ": {"at 3° from a": 2.6, "at 3° from the normal to the ab plane": 34, "along b": "over 50"}, "electron_density_of_states_mass_mₑ": 10, "effective_density_of_conduction_states_at_300_K_per_cm3": 8.2e+20, "conduction_bottom_at": "zone-boundary point k = (0.5, 0.5, −0.5)", "distance_to_the_next_conduction_band_eV": 0.0, "hole_mass_mₑ": 4.1, "hole_masses_by_direction_mₑ": {"at 15° from [10−1]": 2.9, "along b": 3.1, "at 33° from the normal to the bc plane": 14}, "hole_density_of_states_mass_mₑ": 6.6, "effective_density_of_valence_states_at_300_K_per_cm3": 4.2e+20, "valence_top_at": "Γ", "distance_to_the_next_valence_band_eV": 0.0}, "ground_state": {"method": "r²SCAN+rVV10", "program": "dft", "energy_above_hull_meV_per_atom": 276, "magnetic_order": "none"}, "notes_on_the_results": {"notes": ["Electrons, whose edge lies at the zone-boundary point k = (0.5, 0.5, −0.5): 2.58 mₑ at 3° from a, 33.6 at 3° from the normal to the ab plane and 71 along b, with a harmonic mean of 6.96. Their density-of-states mass, with all bands and valleys, is 10.2 mₑ. Two bands meet at the edge, to within 5 meV.", "The remaining notes are on the crystal's structure and ground state.", "Its volume ends 8% smaller than in the measured structure from which it began. The calculation leaves out thermal and zero-point expansion."], "on_the_method": {"known_error": "We have no test on crystals of molecules or on bands as narrow as its electrons' and holes', whose masses depend strongly on the functional, and whose real carriers often hop as small polarons."}}, "run_times": {"this_property": ["r²SCAN+rVV10 single point with band energies, 6 runs (64 atoms, 16 k-points): from 10 s (bands at 1 k-point) to 83 s (bands at 320 k-points) on 16 vCPUs (AMD EPYC), summing to 4.8 min.", "BoltzTraP2, band interpolation and Boltzmann transport (64 atoms, 10 bands, 434 irreducible k-points): 3 s on 4 vCPUs (Intel Xeon).", "Together these used 78 vCPU-minutes."]}}